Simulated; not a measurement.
{"formula": "SmCrTeO6", "space_group": "P-31c", "property": "altermagnetism and spin splitting", "method": {"name": "r²SCAN+U (U = 1 eV on Cr)", "program": "our DFT code", "known_error": "Its classing of a given order agreed with a second analysis for all 137 antiferromagnets in our tests, so it is as sure as the calculated order and structure."}, "notes": ["These values belong to the calculated collinear order, which may well not be the real one, and another order would have others.", "The class leaves out the moments of the 4f electrons that are held in the core, and so holds only while those have no order of their own.", "The values leave out spin–orbit coupling.", "The remaining notes are on the crystal's structure and ground state.", "Sm is calculated as trivalent, with its 4f electrons held in the core, so their moment and levels are left out. Its PAW file is pslibrary's, regenerated with an added f projector that was set by agreement with VASP.", "Sm's empty 4f level may really lie below the conduction band, and narrow the gap.", "In our tests on oxides, the gap in r²SCAN with a U missed measured ones by 0.5 eV on average, and was about as often too wide as too narrow.", "The ground state's values with spin–orbit coupling are our DFT code's without it, plus the changes that VASP finds in r²SCAN+U, since our DFT code can't add it with our PAW files that hold 4f electrons in the core.", "r²SCAN+U can choose the wrong magnetic order, or give one to a crystal that really has none."], "structure": {"cell": {"a": 5.144, "c": 10.007}, "sites": [["Sm", "2b", 0, 0, 0], ["Cr", "2c", "1/3", "2/3", 0.25], ["Te", "2d", "2/3", "1/3", 0.25], ["O", "12i", 0.009, 0.3702, 0.6427]], "relaxed_in": "r²SCAN+U (U = 1 eV on Cr)", "starting_structure": "a calculated one from the Materials Project"}, "values": {"is_altermagnet_without_4f_moments": false, "largest_spin_moment_within_a_sphere_without_4f_moments_μB": 2.43}, "ground_state": {"method": "r²SCAN+U", "program": "our DFT code", "energy_above_hull_meV_per_atom": 0, "magnetic_order_without_4f_moments": "antiferromagnetic"}, "notes_on_the_results": {"notes": ["In the calculated order, spins are opposed in 2/3 of the Cr–Cr pairs at 5.14 Å and in 1/3 at 5.82 Å. The real crystal's pattern can be another.", "It isn't an altermagnet, since a translation takes one spin's atoms to the other's, which makes the two spins' bands the same at every k-point. None of the orders that were searched is one."]}}